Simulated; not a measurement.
{"title": "A matched pair for the selective deposition of Ru: Ru(tmm)(CO)₃, with hexyne as the inhibitor, on Ru(0001) and on SiO₂", "precursor": "Ru(tmm)(CO)₃ [tricarbonyl(trimethylenemethane)ruthenium]", "inhibitor": "hexyne [3-hexyne]", "co-reactant": "H₂ [hydrogen]", "series": ["Selective deposition: Ru(tmm)(CO)₃ [tricarbonyl(trimethylenemethane)ruthenium], after hexyne [3-hexyne], on two surfaces. The first is each member in turn, and the second is amorphous SiO₂ with 4.1 OH per nm²", "Selective deposition: each precursor, after hexyne [3-hexyne], on two surfaces. The first is bare Ru(0001), and the second is amorphous SiO₂ with 4.1 OH per nm²", "Selective deposition: Ru(tmm)(CO)₃ [tricarbonyl(trimethylenemethane)ruthenium], after each inhibitor, on two surfaces. The first is bare Ru(0001), and the second is amorphous SiO₂ with 4.1 OH per nm²", "Selective deposition: Ru(tmm)(CO)₃ [tricarbonyl(trimethylenemethane)ruthenium], after hexyne [3-hexyne], on two surfaces. The first is bare Ru(0001), and the second is each member in turn"], "method": "Plane-wave PAW DFT, on periodic slabs. Learned potentials quenched any glass and proposed the poses and paths, and r²SCAN+rVV10 refined the lowest, so it gives the structures, bond lengths and charges. The other functionals' energies are single points on those structures, with hybrids only where the slab has a gap. A lower pose or path may exist, and only a few sorts of first reaction were searched. On a layer those were up to three sorts at what is left of the surface, and one attack on the inhibitor.", "known_errors": "Such calculations failed our test of whether they predict a measured selectivity. A kinetic rule, which we fixed beforehand, turned their energies into a call of growth on one surface, on the other, or with no selectivity. It was right for 22 of 50 published cases (44%), where always saying “no selectivity” is right for 25. Of the 25 selective cases it got 6 and had 3 backwards, and it called 9 of the other 25 selective. Where all the functionals agreed it was right for 19 of 38. On 24 further cases it got 11, as does that same guess. This tests the slabs, the energies and that rule together, and says nothing of any one energy's accuracy. The simpler comparisons of rates that are given here weren't tested themselves, and neither they nor the methods' agreement should be read as a forecast of whether or where a film grows. Each surface is one small, ideal patch, which is taken to stay as it is. A rate is that of the most reactive site that was found, however scarce, so a face with few such sites can seem as reactive as one with many. Steps, grain boundaries, dirt, later reactions, the precursor's decomposition in the gas and the growth of nuclei are left out, so a ratio of first steps' rates isn't a film's selectivity. This method's transition states missed our check against measurements: r²SCAN+rVV10 put 18 of 19, mostly of small molecules on silicon and metals, lower against the gas than experiments do, and was off by 0.38 eV on average (76% of their mean size, or 3.7 decades in a rate at 250 °C), and rev-vdW-DF2 by 0.30 eV (59%). A second check judged r²SCAN+rVV10's mean errors by pass marks that we fixed beforehand. Its measurements are mostly of small molecules, and its desorptions mostly of weakly bound ones, near 200 K. The 55 free-energy barriers to desorption from metals were 22% off, mostly too high, which passes, but is no better than guessing one value for all (rev-vdW-DF2 was 30% off, mostly too low, and misses). Without Au and Ag r²SCAN+rVV10's error is 32%, which would miss. The 31 on bare oxides and graphite were 18% off, which passes (rev-vdW-DF2 was 29% off, and misses). The 20 prefactors of desorption were 1.5 decades off, mostly too high, which only just passes, but is no better than guessing one value for all. The 16 free-energy barriers to a first reaction on metals were 26% off, mostly too low, which misses (rev-vdW-DF2 was 26% off, mostly too low, and misses). The 14 free-energy barriers to a layer's decomposition on metals were 51% off, mostly too high, which misses, and is no better than guessing one value for all (rev-vdW-DF2 was 50% off, and misses). The worst was four times too high, in a perfect layer that left its fragments no free site, and 3 more layers gave no value. The 10 chances that a precursor reacts at a collision were 4.2 decades off, too high in 8, which misses, and is no better than guessing one value for all (rev-vdW-DF2 was 4.0 decades off, too high in 8, and misses). About half of those references are our estimates from the dose that saturates a face, whereas the calculation is for its best site. The 12 chances that H₂ or CH₄ reacts at a collision with a metal were 1.6 decades off, too high in 12, which passes (rev-vdW-DF2 was 1.0 decades off, too high in 10, and passes). The 43 full layers' densities were 27% off, which misses. On metals the outcome was right for 42 of 43 molecules that react on heating, and 18 of 27 that leave whole, which misses. Another 5 of its slowest cases hadn't ended. No rate was checked for a precursor of Mo, Ru or Hf, on a native oxide, or for any precursor on a layer. The SiO₂ slab isn't in its lowest form. The values here count from the slab as it was prepared, unless they say otherwise.", "definitions": "Energies are electronic ones, in eV, with no zero-point term. A binding energy, a top and a reaction energy count from the surface and the molecule apart, and are negative where they lie lower. A reaction's top is its highest saddle, or what stands in for one, and its products may lie higher still. Its barrier is that top above the whole molecule's bound state, as it's given. No barrier was searched between that state and the gas or a path's start, so the desorption barrier is taken as the binding's size. A reaction's values are those of the site where its path was followed, and its product may lie lower at another. A table of the fastest reaction's rates takes each method's own fastest at each temperature. But on a layer each reaction's way in from the gas was followed too, and gives the top where it's the harder step. A layer's loss counts from the intact layer, with any co-reactant apart. It's that of one of the better-held molecules, so a weaker one may go sooner, and the last ones later. A method that has no value for it is given r²SCAN+rVV10's in the fates. Those and the uptakes are a freshly dosed layer's, before any co-reactant. A star marks what is bound to the surface, and ·H a molecule or ligand that has taken up a hydrogen.", "rates": {"about": "Rates are by transition-state theory, from each named method's energies on r²SCAN+rVV10's structures, with a value for each temperature. The spread is the range of the methods' logarithms. rev-vdW-DF2 and optB88-vdW are close kin, so their agreement shows little. Gases are ideal, with their translation, rigid rotation, symmetry number and spin. Calculated vibrations are r²SCAN+rVV10's harmonic ones, of the whole molecule and of the surface's light atoms that it engages. A small imaginary one counts as real, and any under 50 cm⁻¹ is raised to that. Estimated vibrations come from a rule of ours, which turns a gas's rigid motions into soft vibrations and is fitted to calculated ones, so their prefactors are only typical ones. On 919 calculated states, most of them outside that fit, it misses the free energy's thermal part by 12% on average (about 13-fold in a rate at 280 °C), and by far more with bulky ligands, so it's shifted to match a like calculated state where there is one. For a bulky precursor that is bonded or reacting on an insulator's layer, that shift instead comes from fits of ours to how tightly its structure is held, made on about 4,000 calculated states. With each face left out in turn, they miss those states' thermal part by 5% on average (about threefold in a rate at 250 °C). They're less sure in the most crowded states, and at a top that is no saddle. On a conductor's layer the same fits are used, and are less sure, since they were made on insulators. They're corrected there by half of their mean miss on the clean face, for that precursor or else for others. Every site is taken to cover 0.2 nm², to match the calculated one, to ignore its neighbours and to trap each molecule that strikes it while it's empty. Desorption follows from that by detailed balance. “At once” marks a constant over kT/h, about 10¹³ s⁻¹, where this theory fails and no spread is given. A reaction's rate is how fast an unreacted site is converted for good, if that were its only reaction. A product can fall back until its by-product leaves, or until a further step uses it up, which is assumed to take a second. Only the time that a site spends unreacted is counted, so a rate can exceed that step's. A layer's group that leaves as a molecule counts as lost only once it's in the gas. An H atom that splits off an arriving molecule on a metal is assumed not to return. The rate includes the wait for a molecule, so it can't exceed the collisions, and methods that all reach that limit may still differ on the barrier. Tunnelling, other conformers and a weakly bound molecule's free gliding are left out, so the spread isn't the whole error. These are single steps on an ideal face, and not rates of growth.", "celsius": [150, 250, 350], "pressures_Pa": {"precursor": 10, "inhibitor": 100, "co-reactant": 100}}, "surfaces": {"Ru(0001)": {"is": "bare Ru(0001)", "work_function_eV": {"r²SCAN+rVV10": 5.15}}, "SiO₂": {"is": "amorphous SiO₂ with 4.1 OH per nm²", "note": "This is one patch of 1.5 nm² of one glass, whose sites differ from each other and from other patches'. It has strained small rings, and hollows about 5 Å deep.", "its_form_here": "These are the values of another form of the surface, 0.02 eV below the prepared one in r²SCAN+rVV10, to which it relaxed once a molecule was taken off.", "slab's_band_edges_from_the_vacuum_eV": {"r²SCAN+rVV10": {"highest_filled": -7.92, "lowest_empty": -1.73}, "HSE06-D3(BJ)": {"highest_filled": -8.86, "lowest_empty": -1.55}}}}, "precursor_on_the_clean_surfaces": {"Ru(0001)": {"doubts": ["Some of these results are doubtful; see the notes after them."], "whole_molecule": {"shortest_distances_Å": {"its C to the face's Ru": 2.0, "its Ru to the face's Ru": 2.66, "its O to the face's Ru": 2.19}, "its_most_stretched_bond": "Ru–C, by 61%", "bader_charge_of_the_bound_molecule_e": -1.39, "binding_energy_eV": {"r²SCAN+rVV10": -4.17, "rev-vdW-DF2": -3.54, "optB88-vdW": -3.2, "spread": "0.97 eV (23%)"}, "vibrations": "calculated", "desorption": {"log10_prefactor_per_second_at_250_C": 18.9, "log10_rate_constant_per_second": {"r²SCAN+rVV10": [-32.3, -22.5, -15.8], "rev-vdW-DF2": [-24.7, -16.3, -10.7], "optB88-vdW": [-20.7, -13.1, -8.0], "spread": [11.6, 9.4, 7.8]}}}, "fastest_reaction_by_r²SCAN+rVV10_at_250_C": {"equation": "Ru(tmm)(CO)₃ → C₇H₅O₃Ru* + H*, by C–H scission", "doubts": ["Its top is the highest structure on the lowest way through all that DFT's search calculated, and may be no true saddle.", "Some of these results are doubtful; see the notes after them."], "sort": "scission of one of its C–H bonds", "lengths_at_its_top_Å": {"C–H, parting": 1.57}, "bader_charge_of_the_gas's_atoms_at_its_end_e": -1.74, "barrier_eV": {"r²SCAN+rVV10": 0.26, "rev-vdW-DF2": 0.26, "optB88-vdW": 0.31, "spread": "0.05 eV (19%)"}, "top_eV": {"r²SCAN+rVV10": -3.91, "rev-vdW-DF2": -3.27, "optB88-vdW": -2.89, "spread": "1.02 eV (26%)"}, "reaction_energy_eV": {"r²SCAN+rVV10": -4.55, "rev-vdW-DF2": -3.88, "optB88-vdW": -3.49, "spread": "1.06 eV (23%)"}, "vibrations": "calculated", "log10_prefactor_per_second_at_250_C": 13.1, "notes_on_the_results": {"doubts": ["An approximate top stands in for its transition state, so its rate is rough."]}}, "log10_rate_of_the_fastest_reaction_per_site_per_second": {"r²SCAN+rVV10": [4.2, 4.2, 4.1], "rev-vdW-DF2": [4.2, 4.2, 4.1], "optB88-vdW": [4.2, 4.2, 4.1], "spread": [0.0, 0.0, 0.0]}, "other_reactions": [{"equation": "Ru(tmm)(CO)₃ → Ru(tmm)(CO)₂* + CO*", "doubts": ["Some of these results are doubtful; see the notes after them."], "r²SCAN+rVV10": {"reaction_energy_eV": -4.26}, "notes_on_the_results": {"doubts": ["At 250 °C its product mostly falls back.", "Its top has no imaginary vibration among the atoms that were moved, so it's very flat, or needs more of the face to move.", "Its reaction energy is that of a lower form of the product, to which no way was calculated."]}}], "notes_on_the_results": {"doubts": ["The bound molecule has a bond far longer than in the gas (Ru–C, by 61%), so it's only loosely called whole. Its binding, and the barriers that count from it, are those of a molecule that has already opened or partly come apart."]}}, "SiO₂": {"cell": "1.45 nm², 101 atoms before the gas, 1×1 k-points and 540 eV", "whole_molecule": {"shortest_distances_Å": {"its O to the face's H": 2.04}, "bader_charge_of_the_bound_molecule_e": 0.04, "binding_energy_eV": {"r²SCAN+rVV10": -0.86, "rev-vdW-DF2": -0.73, "optB88-vdW": -1.06, "HSE06-D3(BJ)": -0.93, "ωB97M-V": -0.89, "spread": "0.33 eV (38%)"}, "vibrations": "calculated", "desorption": {"log10_prefactor_per_second_at_250_C": 17.6, "log10_rate_constant_per_second": {"r²SCAN+rVV10": [8.8, 10.5, 11.6], "rev-vdW-DF2": [10.3, 11.7, 12.7], "optB88-vdW": [6.3, 8.5, 9.9], "HSE06-D3(BJ)": [7.9, 9.8, 11.0], "ωB97M-V": [8.4, 10.2, 11.4], "spread": [4.0, 3.2, 2.8]}}}, "fastest_reaction_by_r²SCAN+rVV10_at_250_C": {"equation": "O–H* + Ru(tmm)(CO)₃ → O–Ru(CO)₃(tmm·H)*", "doubts": ["Some of these results are doubtful; see the notes after them."], "sort": "addition of the face's O–H to its tmm ligand and its Ru", "lengths_at_its_top_Å": {"O–H, parting": 1.51, "H–C, forming": 1.3, "Ru–O, forming": 3.41}, "bader_charge_of_the_gas's_atoms_at_its_end_e": 0.73, "barrier_eV": {"r²SCAN+rVV10": 1.03, "rev-vdW-DF2": 0.96, "optB88-vdW": 0.96, "HSE06-D3(BJ)": 1.05, "ωB97M-V": 1.02, "spread": "0.09 eV (9%)"}, "top_eV": {"r²SCAN+rVV10": 0.17, "rev-vdW-DF2": 0.24, "optB88-vdW": -0.1, "HSE06-D3(BJ)": 0.12, "ωB97M-V": 0.13, "spread": "0.34 eV (200%)"}, "reaction_energy_eV": {"r²SCAN+rVV10": -1.23, "rev-vdW-DF2": -1.05, "optB88-vdW": -1.39, "HSE06-D3(BJ)": -1.19, "ωB97M-V": -1.33, "spread": "0.34 eV (28%)"}, "vibrations": "calculated", "log10_prefactor_per_second_at_250_C": 12.0, "notes_on_the_results": {"doubts": ["By r²SCAN+rVV10 at 250 °C its product mostly falls back, so its rate rests on the assumed further step, and would be higher if that is quicker.", "Its reaction energy is that of a lower form of the product, to which no way was calculated."]}}, "log10_rate_of_the_fastest_reaction_per_site_per_second": {"r²SCAN+rVV10": [-3.4, -3.8, -5.5], "rev-vdW-DF2": [-4.3, -5.5, -6.9], "optB88-vdW": [-0.3, -2.2, -4.2], "HSE06-D3(BJ)": [-2.8, -4.1, -5.8], "ωB97M-V": [-3.0, -3.0, -4.6], "spread": [4.0, 3.3, 2.7]}, "other_reactions": [{"equation": "Ru(tmm)(CO)₃ → Ru(tmm)(CO)₂* + CO", "doubts": ["Some of these results are doubtful; see the notes after them."], "r²SCAN+rVV10": {"reaction_energy_with_the_by_product_in_the_gas_eV": 0.93}, "notes_on_the_results": {"doubts": ["Its saddle is very loose, or another motion's."]}}]}}, "inhibitor_on_the_clean_surfaces": {"Ru(0001)": {"whole_molecule": {"shortest_distances_Å": {"its C to the face's Ru": 2.1}, "its_most_stretched_bond": "C–C, by 18%", "bader_charge_of_the_bound_molecule_e": -0.62, "binding_energy_eV": {"r²SCAN+rVV10": -3.57, "rev-vdW-DF2": -3.21, "optB88-vdW": -3.04, "spread": "0.53 eV (15%)"}, "vibrations": "calculated", "desorption": {"log10_prefactor_per_second_at_250_C": 18.8, "log10_rate_constant_per_second": {"r²SCAN+rVV10": [-23.7, -15.5, -10.0], "rev-vdW-DF2": [-19.3, -12.0, -7.1], "optB88-vdW": [-17.3, -10.4, -5.7], "spread": [6.4, 5.1, 4.3]}}}, "fastest_reaction_by_r²SCAN+rVV10_at_250_C": {"equation": "hexyne → C₆H₉* + H*, by C–H scission", "doubts": ["Some of these results are doubtful; see the notes after them."], "sort": "scission of one of its C–H bonds", "lengths_at_its_top_Å": {"C–H, parting": 1.59}, "bader_charge_of_the_gas's_atoms_at_its_end_e": -0.98, "barrier_eV": {"r²SCAN+rVV10": 0.36, "rev-vdW-DF2": 0.35, "optB88-vdW": 0.42, "spread": "0.07 eV (19%)"}, "top_eV": {"r²SCAN+rVV10": -3.21, "rev-vdW-DF2": -2.86, "optB88-vdW": -2.62, "spread": "0.59 eV (18%)"}, "reaction_energy_eV": {"r²SCAN+rVV10": -3.83, "rev-vdW-DF2": -3.44, "optB88-vdW": -3.21, "spread": "0.62 eV (16%)"}, "vibrations": "calculated", "log10_prefactor_per_second_at_250_C": 13.2, "notes_on_the_results": {"doubts": ["By r²SCAN+rVV10 at 250 °C its H could return within a second, so its rate holds only if that H is carried off.", "Its reaction energy is that of a lower form of the product, to which no way was calculated."]}}, "log10_rate_of_the_fastest_reaction_per_site_per_second": {"r²SCAN+rVV10": [5.5, 5.4, 5.4], "rev-vdW-DF2": [5.5, 5.4, 5.4], "optB88-vdW": [5.5, 5.4, 5.4], "spread": [0.0, 0.0, 0.0]}}}, "inhibitor_layers": {"Ru(0001)": {"form": "a layer of C₆H₉ from hexyne, held by C–Ru bonds (hexyne → C₆H₉* + ½ H₂)", "molecules_in_the_cell": 5, "molecules_per_nm2": 3.2, "height_Å": 4.8, "bonds_to_the_face": {"C–Ru": {"for_each_molecule": 6.4, "mean_Å": 2.18}}, "share_of_the_face_hidden_from_above": 0.94, "widest_opening_from_above_Å": 0.9, "widest_opening_with_one_missing_Å": 1.8, "energy_of_adding_the_first_eV": {"r²SCAN+rVV10": -3.16, "rev-vdW-DF2": -2.88, "optB88-vdW": -2.71, "spread": "0.45 eV (14%)"}, "loss_by_H₂": {"equation": "C₆H₉* + H₂ → hexyne + H*", "doubts": ["Some of these results are doubtful; see the notes after them."], "note": "Its top isn't given, as no sound one was located.", "reaction_energy_with_the_by_product_in_the_gas_eV": {"r²SCAN+rVV10": 1.73, "rev-vdW-DF2": 1.53, "optB88-vdW": 1.47, "spread": "0.26 eV (15%)"}, "vibrations": "calculated", "log10_rate_per_molecule_per_second": {"r²SCAN+rVV10": [-13.5, -7.6, -4.6], "rev-vdW-DF2": [-9.5, -5.5, -3.0], "optB88-vdW": [-8.5, -4.9, -2.5], "spread": [5.0, 2.7, 2.1]}, "notes_on_the_results": {"doubts": ["One of its bonds parts where no saddle was located, so its saddle is that of another stage.", "The layer is crowded, in that its weakest molecule gains 1.7 eV less than a lone one in r²SCAN+rVV10. Any one molecule's loss can relieve that, so a fast loss may only thin the layer."]}}}, "SiO₂": {"form": "a layer of C₆H₁₁ from hexyne, held by C–O bonds, in place of some of the face's H (hexyne + H* → C₆H₁₁*)", "doubts": ["Some of these results are doubtful; see the notes after them."], "molecules_in_the_cell": 5, "molecules_per_nm2": 3.4, "height_Å": 4.4, "bonds_to_the_face": {"C–O": {"for_each_molecule": 1.0, "mean_Å": 1.39}}, "share_of_the_face_hidden_from_above": 0.94, "widest_opening_from_above_Å": 1.2, "widest_opening_with_one_missing_Å": 4.1, "face's_protons_left_in_the_cell": {"O–H": 1}, "energy_of_adding_the_first_eV": {"r²SCAN+rVV10": -1.68, "rev-vdW-DF2": -1.61, "optB88-vdW": -1.79, "HSE06-D3(BJ)": -1.78, "ωB97M-V": -1.64, "spread": "0.18 eV (11%)"}, "notes_on_the_results": {"doubts": ["By r²SCAN+rVV10 this form wouldn't be taken up in 100 s at 100 Pa and then stay for a second, between 100 and 300 °C, so the layer may not form.", "The layer with a hole lies 0.3 eV above the best packing of as many molecules, and one of its face's atoms is 1.6 Å from its place on the clean face. So the hole may be more reactive than a site that was never filled."]}}}, "precursor_on_a_full_layer": {"Ru(0001)": {"cell": "1.57 nm², with 175 atoms in the slab and its layer, 2×2 k-points and a cutoff of 540 eV", "not_searched": ["No attack on the inhibitor was searched, since none of the usual sorts suits it and this precursor."], "whole_molecule": {"shortest_distances_Å": {"its H to an inhibitor's H": 2.21}, "height_of_its_Ru_above_the_undisturbed_layer's_highest_heavy_atom_Å": 2.8, "bader_charge_of_the_bound_molecule_e": -0.02, "binding_energy_eV": {"r²SCAN+rVV10": -0.45, "rev-vdW-DF2": -0.34, "optB88-vdW": -0.52, "spread": "0.18 eV (40%)"}, "vibrations": "estimated", "desorption": {"log10_rate_constant_per_second": {"r²SCAN+rVV10": ["at once", "at once", "at once"], "rev-vdW-DF2": ["at once", "at once", "at once"], "optB88-vdW": [12.7, "at once", "at once"]}}}, "fastest_reaction_by_r²SCAN+rVV10_at_250_C": {"equation": "Ru(tmm)(CO)₃ → C₇H₅O₃Ru* + H*, by C–H scission", "doubts": ["Some of these results are doubtful; see the notes after them."], "sort": "scission of one of its C–H bonds", "lengths_at_its_top_Å": {"C–H, parting": 1.68}, "barrier_eV": {"r²SCAN+rVV10": 1.91, "rev-vdW-DF2": 2.06, "optB88-vdW": 2.13, "spread": "0.22 eV (12%)"}, "top_eV": {"r²SCAN+rVV10": 1.45, "rev-vdW-DF2": 1.72, "optB88-vdW": 1.6, "spread": "0.27 eV (19%)"}, "reaction_energy_eV": {"r²SCAN+rVV10": 0.57, "rev-vdW-DF2": 0.87, "optB88-vdW": 0.72, "spread": "0.30 eV (53%)"}, "vibrations": "estimated", "log10_prefactor_per_second_at_250_C": 11.4, "notes_on_the_results": {"doubts": ["By r²SCAN+rVV10 at 250 °C its H could return within a second, so its rate holds only if that H is carried off.", "The search moved inhibitors by up to 2.1 Å across the face, and the energies include that. No barrier to those moves was calculated, so the layer may block more than this shows."]}}, "log10_rate_of_the_fastest_reaction_per_site_per_second": {"r²SCAN+rVV10": [-17.9, -15.0, -12.9], "rev-vdW-DF2": [-20.9, -17.1, -14.6], "optB88-vdW": [-17.3, -14.2, -12.3], "spread": [3.6, 2.9, 2.3]}, "other_reactions": [{"equation": "Ru(tmm)(CO)₃ → Ru(tmm)(CO)₂* + CO*", "r²SCAN+rVV10": {"reaction_energy_eV": -0.48}}]}, "SiO₂": "It wasn't calculated, since this layer isn't shown to stay at any of these temperatures, by any of the methods."}, "precursor_on_a_layer_with_one_molecule_missing": {"Ru(0001)": {"cell": "1.57 nm², with 160 atoms in the slab and its layer, 2×2 k-points and a cutoff of 540 eV", "not_searched": ["No attack on the inhibitor was searched, since none of the usual sorts suits it and this precursor."], "whole_molecule": {"shortest_distances_Å": {"its H to an inhibitor's H": 2.08}, "height_of_its_Ru_above_the_undisturbed_layer's_highest_heavy_atom_Å": 2.1, "bader_charge_of_the_bound_molecule_e": -0.02, "binding_energy_eV": {"r²SCAN+rVV10": -0.55, "rev-vdW-DF2": -0.39, "optB88-vdW": -0.61, "spread": "0.22 eV (40%)"}, "vibrations": "estimated", "desorption": {"log10_rate_constant_per_second": {"r²SCAN+rVV10": [12.4, "at once", "at once"], "rev-vdW-DF2": ["at once", "at once", "at once"], "optB88-vdW": [11.6, 12.8, "at once"]}}}, "fastest_reaction_by_r²SCAN+rVV10_at_250_C": {"equation": "Ru(tmm)(CO)₃ → C₇H₅O₃Ru* + H*, by C–H scission", "doubts": ["Some of these results are doubtful; see the notes after them."], "sort": "scission of one of its C–H bonds", "lengths_at_its_top_Å": {"C–H, parting": 1.55}, "barrier_eV": {"r²SCAN+rVV10": 1.2, "rev-vdW-DF2": 1.31, "optB88-vdW": 1.48, "spread": "0.28 eV (23%)"}, "top_eV": {"r²SCAN+rVV10": 0.65, "rev-vdW-DF2": 0.92, "optB88-vdW": 0.87, "spread": "0.27 eV (42%)"}, "reaction_energy_eV": {"r²SCAN+rVV10": 0.05, "rev-vdW-DF2": 0.36, "optB88-vdW": 0.34, "spread": "0.31 eV"}, "vibrations": "estimated", "log10_prefactor_per_second_at_250_C": 11.6, "notes_on_the_results": {"doubts": ["By r²SCAN+rVV10 at 250 °C its H could return within a second, so its rate holds only if that H is carried off."]}}, "log10_rate_of_the_fastest_reaction_per_site_per_second": {"r²SCAN+rVV10": [-8.1, -7.0, -6.1], "rev-vdW-DF2": [-11.3, -9.5, -8.3], "optB88-vdW": [-10.7, -9.1, -7.9], "spread": [3.2, 2.5, 2.2]}}, "SiO₂": "It wasn't calculated, since this layer isn't shown to stay at any of these temperatures, by any of the methods."}, "comparison": {"about": "These are calculated steps on ideal slabs, and no forecast of whether or where a film grows, even where the methods agree. A rule that we built on such steps called 22 of 50 published cases of selective deposition rightly (44%), where always saying “no selectivity” gets 25. What follows comes from the same states as the rates above. The precursor's uptake is how often an empty site gains it for at least a second. Where the bound molecule stays that long, every collision is assumed to count, less any that a calculated saddle before that state turns back. Otherwise it's the collisions times the chance of its likeliest reaction that leaves its central atom there. It has a range where a product can fall back or carry that atom off, or where the whole molecule, if it ignored its neighbours, would fill most sites but leaves within a second, as the further step that uses that state up takes a second or no time. Where r²SCAN+rVV10 has a by-product leave within that second, its calculated exit is the further step, and gives no range. By our own criterion the inhibitor stays where a lone molecule takes the layer's form within 100 s at 100 Pa, and then can't return to the gas within a second. A form that loses an H to a metal, or an acidic one to a bare metallic nitride's N or a metal's adsorbed O (whose hop to the metal is assumed), stays instead unless it's over 0.2 eV uphill in free energy, with that H adsorbed or gone as H₂ at 0.1 Pa, and always where we lack the H's energy. The layer is then taken to be complete, unless heat removes one of its molecules, or takes one over the top of a scission on a metal (other than a β hydrogen's), within a second, which may only thin it, and the precursor then has no rate. Nor has it where a form that wouldn't last crosses such a top, or loses one of two fragments other than H, sooner than it returns to the gas. Otherwise, where no form stays the surface is taken to be clean, though a few molecules may still break there, and where only another form does, whose layer wasn't calculated, the precursor has no rate. A layer is full by our own cut-off on what a further molecule gains, and a missing molecule's site is as it was before the inhibitor came. Further bonds, cross-links and reactions of a molecule's leftover ligands are left out, and only a few sorts of loss were searched. A form that has given off a by-product is assumed not to return, though on a hydroxylated oxide it might, by taking a neighbouring OH's proton.", "the_inhibitor's_fate": {"Ru(0001)": {"note": "These leave out its decomposition, which has no calculated rate.", "r²SCAN+rVV10": ["stays unless it decomposes", "stays unless it decomposes", "stays unless it decomposes"], "rev-vdW-DF2": ["stays unless it decomposes", "stays unless it decomposes", "stays unless it decomposes"], "optB88-vdW": ["stays unless it decomposes", "stays unless it decomposes", "stays unless it decomposes"]}, "SiO₂": {"r²SCAN+rVV10": ["reacts too slowly to stay", "reacts too slowly to stay", "reacts too slowly to stay"], "rev-vdW-DF2": ["reacts too slowly to stay", "reacts too slowly to stay", "reacts too slowly to stay"], "optB88-vdW": ["reacts too slowly to stay", "reacts too slowly to stay", "reacts too slowly to stay"], "HSE06-D3(BJ)": ["reacts too slowly to stay", "reacts too slowly to stay", "reacts too slowly to stay"], "ωB97M-V": ["reacts too slowly to stay", "reacts too slowly to stay", "reacts too slowly to stay"]}}, "log10_of_the_precursor's_uptake_on_Ru(0001)_over_that_on_SiO₂": {"without the inhibitor": {"r²SCAN+rVV10": [7.6, 8.0, "7.0 to 9.6"], "rev-vdW-DF2": [8.5, "7.9 to 9.6", "7.5 to 11.0"], "optB88-vdW": [4.5, "4.7 to 6.4", "4.8 to 8.3"], "spread": [4.0, 3.3, 2.7]}}, "at_250_C": {"the inhibitor": "By r²SCAN+rVV10, on Ru(0001) the inhibitor stays unless it decomposes, and on SiO₂ it reacts too slowly to stay. On Ru(0001) one more molecule would still lower the free energy, by about 0.1 eV, so a real layer may be denser, and may block better. On Ru(0001) no rate is given for the layer's loss by heat. The film's own surface is like Ru(0001), so in this model further doses of the inhibitor would fare on the film as they do there.", "without the inhibitor": "By r²SCAN+rVV10, on Ru(0001) the precursor binds by 4.2 eV and stays, and is assumed to be taken up at every collision, which is an upper limit, as any barrier on its way in is left out. On Ru(0001) its bound state already has a bond far longer than in the gas, and so is partly reacted. On SiO₂ the precursor is taken up by reacting (O–H* + Ru(tmm)(CO)₃ → O–Ru(CO)₃(tmm·H)*), at about 10^-4 s⁻¹. Its calculated uptake is at least tenfold faster on Ru(0001) by all 3 methods."}}, "run_times": {"about": "Measured hours of all the calculations that this pair draws on, most of which other records share. A card is a GPU.", "programs": ["dft", "dft", "PET-MAD-S 1.6.0", "simple-dftd3 1.7"], "r²SCAN+rVV10": {"core_hours": 1188.83, "card_hours": 1.6}, "rev-vdW-DF2": {"core_hours": 188.55}, "optB88-vdW": {"core_hours": 186.22}, "HSE06-D3(BJ)": {"core_hours": 1.45, "card_hours": 0.14}, "ωB97M-V": {"core_hours": 5.39, "card_hours": 0.28}, "searches, and other runs": {"core_hours": 478.08, "card_hours": 0.25}}}